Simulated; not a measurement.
{"formula": "GdCu4In", "space_group": "F-43m", "property": "surface energy and work function", "of": {"face": "(1 1 1)", "terminations": ["Gd, with Cu at 0.53 Å beneath it as cut", "3 Cu, with In at 1.56 Å beneath it as cut"]}, "method": {"name": "r²SCAN on a slab", "program": "dft", "known_error": "In our r²SCAN tests on four faces of Fe and Ni, work functions were 0.25 to 1.0 eV too low, and Fe's mean surface energy matched measurement; other magnets' are untested."}, "notes": ["The slab was started in the crystal's magnetic order, and no other was tried at the face.", "The surface stress is rough: in our test on one face of a metal, it went from 0.8 to 1.9 N/m with the mesh and the thickness.", "The moments are sizes, for each element's outermost atoms, however deep those lie. Each is within a sphere whose radius is about 0.4 of its atom's shortest bond, so a change in that bond at the face changes the value by that alone.", "The cut breaks 26.7 Gd–Cu (2.99 Å), 13.3 Cu–Cu (2.56 Å), 13.3 Cu–In (2.99 Å) and 4.4 Gd–In (3.12 Å) bonds per nm², for the two new faces together.", "The slab's two sides differ, so its energy and stress are their means, and any pair of numbers is in the order of the terminations.", "The slab is bare and stoichiometric. A learned potential (PET-OMat, with Tb for Gd) chose its cut and starting positions, from which r²SCAN relaxed it, with its middle held. A reconstruction may have been missed, and no other thickness was tried.", "The remaining notes are on the crystal's structure and ground state.", "r²SCAN can choose the wrong magnetic order in a metal."], "values": {"mean_surface_energy_J_per_m2": 1.53, "work_function_eV": [2.83, 4.25], "mean_tensile_surface_stress_averaged_over_directions_N_per_m": 1.4, "outer_atoms_move_out_from_slab_middle_A": [{"Gd": 0.02}, {"Cu": -0.12}], "moment_within_spheres_of_topmost_atoms_μB": [{"Gd": 7.14}, {"Gd": 7.04}], "their_moment_within_spheres_in_the_crystal_μB": [{"Gd": 7.07}, {"Gd": 7.07}]}, "structure": {"cell": {"a": 7.206}, "sites": [["Gd", "4a", 0, 0, 0], ["Cu", "16e", 0.6244, 0.6244, 0.6244], ["In", "4c", 0.25, 0.25, 0.25]], "relaxed_in": "r²SCAN", "starting_structure": "a calculated one from the Materials Project", "slab": {"atoms": 72, "thickness_A": 12.5, "surface_cell": {"a": 8.83, "b": 10.19, "gamma": 90.0}}}, "ground_state": {"method": "r²SCAN", "program": "dft", "energy_above_hull_meV_per_atom": 0, "magnetic_order": "antiferromagnetic"}, "notes_on_the_results": {"notes": ["Another cut of this face gives 1.58 J/m², as the mean of its two sides."]}, "run_times": {"this_property": ["The learned potential PET-OMat, first guess at the structure, which DFT may not use (24 atoms): 10 s on 4 vCPUs (AMD EPYC).", "The learned potential PET-OMat, screening and relaxations of candidate slabs, 3 runs (at most 96 atoms): from 61 s (1 face) to 2.0 min (5 faces) on 16 vCPUs, summing to 4.7 min.", "r²SCAN relaxation in a fixed cell, 5 runs (spin-polarised, cell with vacuum): from 2.5 min (48 atoms, 25 k-points, 5 steps) to 6.7 min (72 atoms, 25 k-points, 5 steps) on 16 vCPUs, summing to 20 min.", "r²SCAN relaxation in a fixed cell (72 atoms, 20 k-points, spin-polarised, cell with vacuum, 5 steps): 12 s on one H100 GPU.", "r²SCAN single point, 5 runs (spin-polarised, cell with vacuum): from 4.8 min (48 atoms, 64 k-points) to 15 min (72 atoms, 49 k-points) on 16 vCPUs, summing to 40 min.", "r²SCAN single point, 4 runs (spin-polarised): from 10 s (24 atoms, 576 k-points) to 17 s (72 atoms, 42 k-points, cell with vacuum) on one H100 GPU, summing to 53 s.", "Together these used 17 vCPU-hours and 65 s of an H100.", "These runs were for 6 cuts of its faces together."]}}